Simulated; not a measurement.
{"step": "Al(MeCp)I2* → Al(MeCp)I* + I*", "abbreviations": {"MeCp": "methylcyclopentadienyl, C6H7"}, "face": "Al₃Sc(111)", "about": "Part of a network of reactions for the thermal atomic layer deposition of Al3Sc on itself. The slab was cut from the crystal at rev-vdW-DF2's lattice (a = 4.094 Å), and is 7.3 Å thick, with its lowest 50% of atoms held and Al and Sc outermost. In rev-vdW-DF2 it had the lowest surface energy of 9 endings of 5 low-index faces that aren't polar, each in its smallest cell, at chemical potentials midway between those of the film's equilibria with its two neighbouring solids. In rev-vdW-DF2's tests of this slab with Cl, CO and an adatom, a finer k-mesh than the energies' moved an energy of adsorption by up to 0.03 eV (2.3%), a wider cell (where the site was the same) by 0.04 eV (2.8%), and more held layers by 0.11 eV (7.6%), where the percentages are of those energies' mean size.", "method": "Plane-wave PAW DFT in our DFT code. rev-vdW-DF2 made the structures and vibrations, from starts that learned potentials proposed, and r²SCAN+rVV10, optB88-vdW and RPBE are single points on those structures. optB88-vdW is close kin to rev-vdW-DF2, so their agreement shows little, and RPBE has no dispersion, so it binds large fragments too weakly. A star marks what is adsorbed. Each fragment is alone in its cell on a clean face, where a film that grows is crowded and rough. Energies are electronic, with no zero-point energy unless they say so. The slab is Al48Sc16, with its lowest 32 atoms held, in a cell of 1.16 nm² by 25 Å, with a dipole correction. Its k-mesh is 2×2 shifted for structures and 3×3 shifted for energies, which are extrapolated from a Gaussian smearing of 0.2 eV. Each energy had a search for lower electronic states. rev-vdW-DF2's also tested for a magnet, and the other methods have spin only where it found one. Wavenumbers are with the slab held still, so by the reduced mass the stretch of a bond to one of its atoms is too low, by up to about half where that atom is much the lighter. Reactants and products are each at their lowest found, and apart, from runs that aren't among those timed here. Free molecules and solids were relaxed in rev-vdW-DF2 too, in cells and meshes of their own, and each method has one cutoff for them and the slab. Atoms count as bonded within 1.22 times the sum of their covalent radii plus 0.1 Å, and hollows of different stacking aren't told apart.", "search": "The learned potential PET-MAD began 18 scans and 40 guesses with the bonds half made, and refined the lowest, which it also tried at 24 other places. Another learned potential climbed from 32 copies of the lowest tops. DFT tried 4 of the lowest paths, and a lower one may exist. Moves between sites and conformers are taken to be faster than the step. One calculator jumped between all these structures, which is the likely cause of any warning on its trajectory's energy.", "known_errors": ["Against 15 barriers of small molecules on Ru, Rh, Ir and NiAl, derived from measurements (three are those of functionals that match molecular beams, one of them RPBE), the mean absolute error was 0.41 eV (46% of the mean size) in rev-vdW-DF2, 0.50 (55%) in r²SCAN+rVV10, 0.35 (39%) in optB88-vdW and 0.16 (18%) in RPBE. On average rev-vdW-DF2 put the 7 from the gas 0.56 eV (77%) too low, the 5 splittings on the surface 0.29 eV (31%) too low and the 3 recombinations 0.28 eV (22%) too high. In rev-vdW-DF2, 29 differences between them of over 0.2 eV (0.87 on average) were 58% off, and 86% had the right sign. So rev-vdW-DF2 missed our pass mark (0.2 eV and 25%, with differences under 50% off and 85% right in sign). RPBE met it. Trends between faces are barely tested. No measured case had a halogen, a precursor or a large ligand, or was on Mo or a silicide.", "In all 26 whole reactions that were checked against tabulated enthalpies (of metal halides, carbonyls and RuO₄), all four methods put the way from the gaseous precursor to the film too far uphill, by a mean 1.6 to 1.9 eV a molecule (47% to 57% of the mean size). Their spread doesn't show this error, and how it's shared among the steps is unknown.", "A random 162 steps were searched again on PET-MAD alone, about three times as hard and from another seed. In rev-vdW-DF2 its top was over 0.1 eV lower (about 14% of a typical barrier) in 24, and that much higher in 11. Only 10 of the lower ones were converged saddles that lead to the products, and those were at most 0.5 eV lower.", "As a test of the program alone, VASP made r²SCAN+rVV10 single points on the same structures for 1099 steps of smaller fragments without spin. Its barriers differed from our DFT code's by a mean 0.004 eV (0.6% of their mean size), and by at most 0.03."], "outcome": "The top is a saddle that was converged on DFT's forces, with a negative curvature along its mode. DFT relaxations from its two sides gave the structures before and after it. Those could stop at 0.05 eV/Å, so either may be a shelf and no true minimum.", "top_above_the_reactants_eV": {"rev-vdW-DF2": 0.08, "r²SCAN+rVV10": 0.09, "optB88-vdW": 0.1, "RPBE": 0.14, "range": "0.06 eV, 59% of their mean size (0.02 eV without RPBE)"}, "top_above_the_free_molecule_eV": {"rev-vdW-DF2": -2.4, "r²SCAN+rVV10": -2.31, "optB88-vdW": -2.48, "RPBE": -0.67, "range": "1.81 eV, 92% of their mean size (0.17 eV without RPBE)", "signs": "agree"}, "rates": {"about": "By transition-state theory, at kT/h over the highest in free energy of the top and the two sides, with no tunnelling, diffusion or count of equivalent paths. Where two fragments meet, a constant is per site, and is to be multiplied by both coverages. The adsorbate's atoms vibrate harmonically on a rigid slab, with imaginary modes and those under 50 cm⁻¹ raised to that, which understates the entropy of what is loosely bound.", "°C": [200, 300, 400], "forward": {"rev-vdW-DF2_zero_point_change_to_the_top_eV": -0.01, "rev-vdW-DF2_prefactor_over_the_top_at_300_°C_per_s": "1.9e+12", "log10_rate_constant_per_s": {"rev-vdW-DF2": [11.5, 11.6, 11.7], "r²SCAN+rVV10": [11.4, 11.6, 11.7], "optB88-vdW": [11.3, 11.5, 11.6], "RPBE": [10.9, 11.2, 11.3], "range": [0.6, 0.4, 0.4], "range_without_RPBE": [0.2, 0.1, 0.1]}}, "backward": {"rev-vdW-DF2_zero_point_change_to_the_top_eV": -0.03, "rev-vdW-DF2_prefactor_over_the_top_at_300_°C_per_s": "6.2e+11", "log10_rate_constant_per_s": {"rev-vdW-DF2": [9.9, 10.2, 10.5], "r²SCAN+rVV10": [9.5, 9.9, 10.2], "optB88-vdW": [10.6, 10.8, 11.0], "RPBE": [7.1, 7.9, 8.5], "range": [3.5, 2.9, 2.5], "range_without_RPBE": [1.1, 0.9, 0.8]}}, "from_the_gas": {"about": "Of an ideal gas that is trapped at every collision, and then either leaves or takes this step, on 15 sites a nm².", "collisions_per_site_and_s_at_10_Pa": [4300.0, 3900.0, 3600.0], "log10_chance_per_collision": {"rev-vdW-DF2": [0.0, 0.0, 0.0], "r²SCAN+rVV10": [0.0, 0.0, 0.0], "optB88-vdW": [0.0, 0.0, 0.0], "RPBE": [0.0, -0.2, -0.6], "range": [0.0, 0.2, 0.6], "range_without_RPBE": [0.0, 0.0, 0.0]}}}, "in_rev-vdW-DF2": {"apart": {"Al(MeCp)I2*": "Al to 2 Al and 1 Sc; C to 1 Sc; I to 1 Sc (×2)", "Al(MeCp)I*": "Al to 2 Al and 1 Sc; I to 1 Al and 1 Sc", "I*": "I to 2 Al and 1 Sc"}, "along_the_path": {"before": {"eV_against_the_top_on_the_structures_mesh": 0.0, "parting_Al1–I16_Å": 2.91, "bonded": "Al to 3 Al and 1 Sc; C to 1 Sc; I to 1 Sc (×2)"}, "top": {"eV_against_the_top_on_the_structures_mesh": 0.0, "parting_Al1–I16_Å": 3.19, "bonded": "Al to 2 Al and 1 Sc; C to 1 Sc; I to 1 Sc; I to 1 Al and 1 Sc"}, "after": {"eV_against_the_top_on_the_structures_mesh": -0.03, "parting_Al1–I16_Å": 3.89, "bonded": "Al to 2 Al and 1 Sc; C to 1 Sc; I to 1 Sc; I to 1 Al and 1 Sc"}}, "at_the_top": {"bonds_to_the_slab_Å": {"Al1–Al(s)": [2.58, 2.65], "Al1–Sc(s)": [3.11], "C13–Sc(s)": [2.73], "I15–Sc(s)": [3.05], "I16–Sc(s)": [3.0], "I16–Al(s)": [3.13]}, "own_bonds_Å": {"C2–C6": 1.49, "Al1–C7": 2.07, "C6–C7": 1.47, "C7–C9": 1.47, "C9–C11": 1.38, "C6–C13": 1.39, "C11–C13": 1.44, "Al1–I15": 2.7, "Al1–I16": 3.19}, "bader_charge_e": -1.0, "bader_charges_e": {"Al1": 1.03, "C2": 0.02, "C6": -0.04, "C7": -0.54, "C9": -0.08, "C11": -0.1, "C13": -0.18, "I15": -0.71, "I16": -0.62}, "work_function_eV": {"clean": 4.43, "with_it": 4.25}, "d_band_centre_of_the_bonded_atoms_when_clean_eV": 1.95, "largest_move_of_a_slab_atom_Å": 0.27, "wavenumbers_cm-1": "11i 30 32 42 62 63 76 85 89 102 127 135 164 180 237 268 337 399 571 610 643 722 763 783 818 868 900 955 983 1005 1012 1076 1161 1204 1282 1350 1364 1408 1415 1431 1494 2907 2960 3002 3005 3039 3098 3137", "structure_Å": "Al1 0.00 0.00 1.92; C2 1.56 2.79 3.44; H3 2.28 3.59 3.25; H4 0.66 2.99 2.83; H5 1.25 2.84 4.49; C6 2.15 1.45 3.13; C7 1.49 0.15 3.35; H8 0.84 0.04 4.23; C9 2.52 -0.86 3.10; H10 2.39 -1.93 3.25; C11 3.68 -0.23 2.71; H12 4.64 -0.71 2.54; C13 3.45 1.20 2.70; H14 4.22 1.97 2.56; I15 -2.17 1.14 3.05; I16 -0.59 -3.08 2.54; Sc(s) -2.08 1.32 0.01; Al(s) 0.82 1.44 -0.15; Al(s) -0.69 -1.16 -0.28; Sc(s) 3.67 1.33 -0.02; Sc(s) 0.75 -3.67 -0.08; Al(s) -2.21 -3.72 -0.07"}}, "notes": ["No barrier was sought between the gas and its adsorbed state."], "run_times": ["a search for a fragment's poses with the learned potential PET-MAD (80 atoms): 1,141 s on 16 vCPUs (AMD EPYC).", "a search for a step's saddles with the learned potential PET-MAD (80 atoms): 926 s on 16 vCPUs (AMD EPYC).", "rev-vdW-DF2 search for a saddle and its ends in our DFT code, with the learned potential PET-MAD choosing the steps, 2 runs (80 atoms): 427 to 632 s each on 16 vCPUs (AMD EPYC).", "rev-vdW-DF2 relaxation of a slab in our DFT code (64 atoms): 17 s on 16 vCPUs (AMD EPYC).", "rev-vdW-DF2 single point on a slab in our DFT code, with a search for lower electronic states, 3 runs (64 to 80 atoms): 14 to 265 s each on 16 vCPUs (AMD EPYC).", "r²SCAN+rVV10 single point on a slab in our DFT code, with a search for lower electronic states, 2 runs (64 to 80 atoms): 59 to 137 s each on 16 vCPUs (AMD EPYC).", "optB88-vdW single point on a slab in our DFT code, with a search for lower electronic states, 2 runs (64 to 80 atoms): 23 to 49 s each on 16 vCPUs (AMD EPYC).", "RPBE single point on a slab in our DFT code, with a search for lower electronic states, 2 runs (64 to 80 atoms): 12 to 35 s each on 16 vCPUs (AMD EPYC).", "searches for saddles and their ends with a learned potential, and not DFT (80 atoms): 19 s on one shared H100.", "rev-vdW-DF2 force constants of an adsorbate by finite differences in our DFT code, 3 runs (80 atoms): 404 to 527 s each on 16 vCPUs (AMD EPYC)."]}